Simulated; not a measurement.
{"formula": "Ag5PaS5", "space_group": "C2/m", "property": "electric field gradients and quadrupole couplings", "method": {"name": "r²SCAN", "program": "dft", "known_error": "In our tests on 74 crystals, 83 quadrupole couplings of various elements lay typically 10% from the measured ones, and within 25% four times in five, though small ones can be far off."}, "notes": ["The gradients are for atoms at rest. Vzz is the tensor's principal value of largest size. A coupling is the size of eQVzz/h, for the isotope's tabulated quadrupole moment Q (Stone, IAEA, INDC(NDS)-0833, 2021). A site's number counts its element's sites in the structure's order. The gradients are calculated with harder PAW data than usual, which can change the gradients at elements other than Pa by about a tenth.", "Spin–orbit coupling is left out, which can move the gradients at and beside Pa. In our tests it moved some heavy elements' by next to nothing, and Bi's in Bi₂Se₃ by over half.", "The remaining notes are on the crystal's structure and ground state.", "Few compounds of Pa have been made, so a missing competing phase is likelier than usual.", "r²SCAN puts Cu's and Ag's filled d levels too high, so such a compound's gap is typically 0.6 to 1.1 eV too narrow, and can close.", "With spin–orbit coupling a gap in r²SCAN is usually too narrow, so it needn't be nearer the real one than the gap without."], "caution": "The crystal's structure or ground state is in some doubt; see the notes after the results.", "values": {"sites": {"Ag1": {"Vzz_1e21_V_per_m2": -16.1, "asymmetry": 0.18}, "Ag2": {"Vzz_1e21_V_per_m2": 4.94, "asymmetry": 0.25}, "Ag3": {"Vzz_1e21_V_per_m2": -4.53, "asymmetry": 0.55}, "Pa": {"Vzz_1e21_V_per_m2": -19.0, "asymmetry": 0.26, "Vzz_axis": "along c"}, "S1": {"Vzz_1e21_V_per_m2": 5.62, "asymmetry": 0.5, "isotope": "33S", "quadrupole_coupling_size_MHz": 9.43, "highest_NQR_line_MHz": 4.91}, "S2": {"Vzz_1e21_V_per_m2": -4.71, "asymmetry": 0.27, "isotope": "33S", "quadrupole_coupling_size_MHz": 7.91, "highest_NQR_line_MHz": 4.0}, "S3": {"Vzz_1e21_V_per_m2": -2.64, "asymmetry": 0.24, "isotope": "33S", "quadrupole_coupling_size_MHz": 4.43, "highest_NQR_line_MHz": 2.24}}}, "structure": {"cell": {"a": 12.259, "b": 5.406, "c": 8.491, "beta": 126.87}, "sites": [["Ag", "2b", 0, 0.5, 0], ["Ag", "4i", 0.2471, 0, 0.1541], ["Ag", "4i", 0.3221, 0, 0.5836], ["Pa", "2c", 0, 0, 0.5], ["S", "2d", 0, 0.5, 0.5], ["S", "4i", 0.0769, 0, 0.273], ["S", "4i", 0.2553, 0, 0.843]], "relaxed_in": "r²SCAN", "starting_structure": "a calculated one from the Alexandria database"}, "ground_state": {"method": "r²SCAN", "program": "dft", "energy_above_hull_meV_per_atom": 20, "magnetic_order": "none"}, "notes_on_the_results": {"notes": ["The remaining notes are on the crystal's structure and ground state.", "The crystal's relaxation moved far from the starting structure."]}, "run_times": {"this_property": ["r²SCAN single point with electric field gradients (11 atoms, 180 k-points, 800 eV cutoff): 74 s on 4 vCPUs (Intel Xeon)."]}}